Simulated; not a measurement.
{"formula": "SrZnF4", "space_group": "I4_1/a", "property": "point defect", "of": {"defect": "S on F's site"}, "method": {"name": "r²SCAN supercell at one k-point, searched from several starting structures in PBEsol, relaxed in VASP, given its energies by single points in our DFT code, corrected for its size, and set against HSE06's band edges", "program": "VASP 6.6.1 for the supercells' structures, with our DFT code for their energies, our DFT code for the band edges and the permittivity, and pydefect 0.10.1 for the correction", "known_error": "Twenty-four acceptors' levels were 0.26 eV from measured ones on average, and mostly too deep; formation energies were 0.5 eV off for Schottky and Frenkel pairs, nearly all in halides, and a like calculation of neutral oxygen vacancies was 0.8 eV off. All those tests but the oxygen vacancies' had VASP's energies for the supercells, and not our DFT code's. The cells weren't relaxed again in our DFT code, which would usually change the energies only slightly. A capture's relaxation and emission peak are more sensitive to that."}, "notes": ["Charges from +3 to −1 were calculated, in a supercell of 60 atoms whose images lie 10.4 Å apart. There, at one mean-value k-point, away from Γ, VASP relaxed 17 defect structures with PBEsol, and then, with r²SCAN, the best at each charge that the defect held. A relaxation stops, often at its first step in the second functional, once it is predicted to gain under 4 meV more in the first or 8 meV in the second, and that gain is counted. One that runs out of steps may have up to 50 meV left. The size correction (after Kumagai and Oba) uses a static permittivity of 8.0 to 11.6 by axis.", "The remaining notes are on the crystal's structure and ground state.", "The gap of a halide in r²SCAN is typically 25 to 35% too narrow, by our tests."], "caution": "Some of these results are doubtful; see the notes after them.", "structure": {"origin_choice": 2, "cell": {"a": 5.445, "c": 11.635}, "sites": [["Sr", "4a", 0, 0.25, 0.125], ["Zn", "4b", 0, 0.25, 0.625], ["F", "16f", 0.1638, -0.0036, 0.7103]], "relaxed_in": "r²SCAN", "starting_structure": "a measured one from the Crystallography Open Database"}, "values": {"host_band_gap_eV": 7.6, "stable_charges": [3, 1, 0, -1], "further_charges_may_be_stable": true, "transition_levels": [{"charges": "+3/+1", "above_valence_band_eV": 2.85, "below_conduction_band_eV": 4.75}, {"charges": "+1/0", "above_valence_band_eV": 3.27, "below_conduction_band_eV": 4.34}, {"charges": "0/-1", "above_valence_band_eV": 3.73, "below_conduction_band_eV": 3.87}], "formation_energy_with_fermi_level_at_valence_band_top_eV": {"+3": null, "+2": -3.28, "+1": null, "0": 2.52, "-1": 6.26}, "formation_energy_with_fermi_level_in_mid_gap_eV": 2.46, "growth_for_these_energies": {"favours_the_defect": "most", "chemical_potentials_from_elements_at_0_K_eV": {"S": 0.0, "F": -2.9}, "in_equilibrium_with": ["the phases into which the crystal would decompose, in its place", "elemental S", "solid ZnF₂ from the Materials Project", "solid ZnS from the Materials Project"]}, "unpaired_electrons": {"+3": null, "+1": null, "0": 1, "-1": 0}, "capture_of_a_carrier": {"charge_before": 0, "captures": "electron", "zero_phonon_line_eV": 3.87, "relaxation_energy_eV": 1.7, "mean_phonon_energy_meV": 34, "huang_rhys_factor": 50.6, "classical_barrier_to_nonradiative_capture_eV": 0.7, "emission_peak_if_radiative_eV": 2.17, "emission_width_at_300_K_eV": 0.74}}, "ground_state": {"method": "r²SCAN", "program": "our DFT code", "energy_above_hull_meV_per_atom": 17, "magnetic_order": "none"}, "notes_on_the_results": {"notes": ["Aligned by the mean electrostatic potential, HSE06's valence-band top lies 1.23 eV below r²SCAN's, and its conduction-band bottom 0.48 eV above r²SCAN's, whose gap is 5.89 eV with the supercell's settings. Unless it is said below, a deep level stays put while those edges move, so its depth changes by that edge's shift.", "The formation energies and levels are from single points in our DFT code with r²SCAN, at the same k-point, on the structures that VASP relaxed: the perfect cell's and the defect's at charges of +3, +2, +1, 0 and −1. The elements' energies are our DFT code's too, as the chemical potentials are. The structures, the spins, the orbitals that decide which states count and the relaxation that follows a capture are VASP's. So are r²SCAN's own gap and band edges above, and the energy by which the perfect crystal traps a carrier, which therefore compares only roughly with the energies here.", "The level (+3/+1) takes more than one electron at once (negative U), and there the charge +2 lies 0.31 eV higher.", "At a charge of −1, it has 2 Zn at 2.17 to 2.26 Å and 2 Sr at 2.87 Å, where F had 1 Zn at 1.92 Å and 2 Sr at 2.48 to 2.50 Å, and lies 0.6 Å off the site, and 2 F atoms have moved 0.6 to 0.8 Å away from the defect's site. At a charge of 0, with one unpaired electron and 80% of the atoms' spin on one S, it has 2 Zn at 2.25 to 2.48 Å and 2 Sr at 2.95 to 3.02 Å, where F had 1 Zn at 1.92 Å and 2 Sr at 2.48 to 2.50 Å, and lies 0.6 Å off the site. At a charge of +1, it has 1 F at 1.78 Å, where F had 1 Zn at 1.92 Å and 2 Sr at 2.48 to 2.50 Å (of which 2 Sr are now 2.86 to 3.15 Å away and 1 Zn is now 2.31 Å away), and lies 0.7 Å off the site, and one F atom has moved 1.5 Å towards the defect's site. At a charge of +3, it has 2 F at 1.61 to 1.72 Å, where F had 1 Zn at 1.92 Å and 2 Sr at 2.48 to 2.50 Å (of which 2 Sr are now 3.36 to 3.38 Å away and 1 Zn is now 3.80 Å away), and lies 1.7 Å off the site, and one Zn atom has moved 2.2 Å away from the defect's site.", "These energies put the crystal 17 meV per atom above its competing phases of other formulas, which is within the functional's error, so it is taken as level with them, which narrows the chemical potentials' range or fixes them.", "At a charge of 0 the defect can capture an electron from the conduction-band bottom, which frees 3.87 eV. The atoms then move, by 5.9 amu^½ Å in mass-weighted distance, and give 1.70 eV to phonons, so the emission peaks at 2.17 eV. Of that relaxation, 0.71 eV is the correction for the cell's size, mostly for the ions' polarisation beyond it. The motion and its forces are only those within the cell. By the forces that set off that motion, the phonons' mean energy is 34 meV, and so the Huang–Rhys factor is 51. That makes the band 0.56 eV wide at half its height in the cold, and 0.74 eV at 300 K. The two states' parabolas cross 0.70 eV up, which is the classical barrier to capture without light. Any error in HSE06's gap passes into these energies. Stiff modes rule the phonons' mean energy, so the Huang–Rhys factor is a lower bound. The electron is taken from its band's edge, though by this method it first traps itself in this crystal, by 0.64 eV, which would lower the zero-phonon line by as much. In our tests in GaN, this method's emission peaks were 0.15 to 0.9 eV too low.", "At a charge of +3 at least one starting structure didn't settle, or rearranged the whole cell, and is left out.", "F₂ is taken as no richer than at 1000 K and 1 bar, and all else is at 0 K. With the Fermi level near enough to the valence-band top, or less than 1.34 eV below the conduction-band bottom, its energy is below zero, so it would form until it had pushed the Fermi level back.", "The size correction reaches 1.8 eV, so the energy at a charge of +3 is less sure. No charge more positive than +3 was calculated, though it may reach one, so a level may be missing, and the formation energy too high. Only the nearest neighbours are listed, so longer bonds may be left out. HSE06 often makes so wide a gap too narrow, by a few tenths of an eV or, in the widest, by over 2 eV, so levels may lie further from one edge or both than is given, and one just inside the true gap may be missed. The edges' error also passes into the formation energies of charged states, and of those with a shallow or localised carrier.", "Another form of this crystal is 2 meV per atom lower, so this one may be unstable to a distortion that this supercell can't hold.", "With two or more holes, this defect may have a lower structure than the search found, since the atoms around it can then bond or move in more ways than were tried. So the values that this is likeliest to change aren't given, and the others are for the structures that were found."]}, "run_times": {"this_property": ["Our DFT code, r²SCAN single point (12 atoms, 75 k-points): 8 s on 4 vCPUs (AMD EPYC).", "Our DFT code, HSE06 single point with band energies (12 atoms, 32 k-points, bands at 1 k-point): 25 s on 16 vCPUs (AMD EPYC).", "Our DFT code, r²SCAN single point with band energies (12 atoms, 128 k-points, bands at 4 k-points): 9 s on 4 vCPUs (AMD EPYC).", "Our DFT code, r²SCAN DFPT Γ-point phonons, permittivity and Born charges with their ground state (12 atoms, 75 k-points, further k-points of its own for the field's response): 16 s on 16 vCPUs (AMD EPYC).", "pydefect, finite-size charge corrections, 20 runs: 2 to 3 s each on 4 vCPUs (AMD EPYC), summing to 52 s.", "Our DFT code, r²SCAN single point, 6 runs (60 atoms, 1 k-point): from 15 s to 39 s (spin-polarised, charged cell) on 4 vCPUs (Intel Xeon), summing to 2.8 min.", "Its runs, timed or not, include those on the perfect crystal, and any on an element, but not those behind its hull of competing phases."]}}